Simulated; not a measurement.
{"formula": "La2Pd4InSb3", "space_group": "P-4m2", "property": "electric field gradients and quadrupole couplings", "method": {"name": "r²SCAN", "program": "our DFT code", "known_error": "In our tests on 74 crystals, 83 quadrupole couplings of various elements lay typically 10% from the measured ones, and within 25% four times in five, though small ones can be far off."}, "notes": ["The gradients are for atoms at rest. Vzz is the tensor's principal value of largest size. A coupling is the size of eQVzz/h, for the isotope's tabulated quadrupole moment Q (Stone, IAEA, INDC(NDS)-0833, 2021). A site's number counts its element's sites in the structure's order.", "Spin–orbit coupling is left out, which can move the gradients at and beside In and Sb. In our tests it moved some heavy elements' by next to nothing, and Bi's in Bi₂Se₃ by over half."], "caution": "Some of these results are doubtful; see the notes after them.", "structure": {"cell": {"a": 4.537, "c": 11.022}, "sites": [["La", "2g", 0, 0.5, 0.2375], ["Pd", "1a", 0, 0, 0], ["Pd", "1b", 0.5, 0.5, 0], ["Pd", "2g", 0, 0.5, 0.6334], ["In", "1c", 0.5, 0.5, 0.5], ["Sb", "1d", 0, 0, 0.5], ["Sb", "2g", 0, 0.5, 0.8692]], "relaxed_in": "r²SCAN", "starting_structure": "a calculated one from the Alexandria database"}, "values": {"sites": {"La": {"Vzz_1e21_V_per_m2": -4.33, "asymmetry": 0.92, "isotope": "139La", "quadrupole_coupling_size_MHz": 21.6, "highest_NQR_line_MHz": 4.21}, "Pd1": {"Vzz_1e21_V_per_m2": null}, "Pd2": {"Vzz_1e21_V_per_m2": -0.57, "asymmetry": 0.0, "isotope": "105Pd", "quadrupole_coupling_size_MHz": 9.15, "highest_NQR_line_MHz": 2.74}, "Pd3": {"Vzz_1e21_V_per_m2": -2.44, "asymmetry": 0.46, "isotope": "105Pd", "quadrupole_coupling_size_MHz": 38.9, "highest_NQR_line_MHz": 11.2}, "In": {"Vzz_1e21_V_per_m2": -11.6, "asymmetry": 0.0, "isotope": "115In", "quadrupole_coupling_size_MHz": 216, "highest_NQR_line_MHz": 36.0}, "Sb1": {"Vzz_1e21_V_per_m2": -14.5, "asymmetry": 0.0, "Vzz_axis": "along c", "isotope": "121Sb", "quadrupole_coupling_size_MHz": 190, "highest_NQR_line_MHz": 57.0}, "Sb2": {"Vzz_1e21_V_per_m2": 4.22, "asymmetry": 0.79, "Vzz_axis": "along c (towards a neighbouring Pd)", "isotope": "121Sb", "quadrupole_coupling_size_MHz": 55.5, "highest_NQR_line_MHz": 15.2}}}, "ground_state": {"method": "r²SCAN", "program": "our DFT code", "energy_above_hull_meV_per_atom": 12, "magnetic_order": "none"}, "notes_on_the_results": {"notes": ["In 10²¹ V/m², Vzz comes out as −0.39 (asymmetry 0.00) at Pd1. That isn't given as a value, since it changes much with the k-points.", "By Löwdin's projections, Sb1's p orbital along the axis of Vzz holds 1.28 electrons, and the two across it 1.08 each on average; Sb2's p orbital along the axis of Vzz holds 1.17 electrons, and the two across it 1.22 each on average. These counts move charge from anions to cations, so they compare only between sites with like neighbours, and to about 0.03 electron. In our tests an imbalance of under 0.2 electron followed the gradient poorly.", "The gradient at Pd2 and Pd3 is what is left of large parts that cancel. In our repeats of gradients over 0.3 × 10²¹ V/m² that passed our other checks, our DFT code's and VASP's sizes differed by over a quarter at 3 of 36 sites of Pd and 12 of 55 of Pt.", "At La, Pd2, Pd3 and In, a coarser mesh of k-points may change the gradient by up to a quarter, or by 0.04 × 10²¹ V/m² where it is small.", "Where the asymmetry is near 1, Vzz's sign and axis say little."]}, "run_times": {"this_property": ["Our DFT code, r²SCAN single point with electric field gradients (10 atoms, 1,690 k-points): 32 s on 16 vCPUs (AMD EPYC).", "Our DFT code, r²SCAN single point with electric field gradients (10 atoms, 784 k-points): 70 s on 4 vCPUs (AMD EPYC).", "Our DFT code, r²SCAN single point (10 atoms, 384 k-points): 53 s on 4 vCPUs (AMD EPYC).", "Together these used 17 vCPU-minutes."]}}